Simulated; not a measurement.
{"formula": "TiWCu", "space_group": "P4/nmm", "property": "surface energy and work function", "of": {"face": "(0 0 1)", "terminations": ["Cu, with Cu at 1.27 Å beneath it as cut", "Ti, with W at 1.61 Å beneath it as cut"]}, "method": {"name": "r²SCAN on a slab", "program": "dft", "known_error": "In our r²SCAN tests, work functions were 0.2 eV too low on average and up to 0.7 (37 faces of 16 crystals), and five elements' mean surface energies within 21% of measurement; compounds' are untested."}, "notes": ["The surface stress is rough: in our test on one face of a metal, it went from 0.8 to 1.9 N/m with the mesh and the thickness.", "The cut breaks 50.6 Ti–Cu (2.63 to 2.68 Å) and 10.1 W–Cu (3.02 Å) bonds per nm², for the two new faces together.", "The slab's two sides differ, so its energy and stress are their means, and any pair of numbers is in the order of the terminations.", "The slab is bare and stoichiometric. A learned potential (PET-OMat) chose its cut and starting positions, from which r²SCAN relaxed it, with its middle held. A reconstruction may have been missed, and no other thickness was tried.", "The values leave out spin–orbit coupling."], "structure": {"origin_choice": 2, "cell": {"a": 3.145, "c": 8.843}, "sites": [["Ti", "2c", 0.25, 0.25, 0.231], ["W", "2c", 0.25, 0.25, 0.5866], ["Cu", "2c", 0.25, 0.25, 0.9282]], "relaxed_in": "r²SCAN", "starting_structure": "a calculated one from the Alexandria database", "slab": {"atoms": 12, "thickness_A": 17.7, "surface_cell": {"a": 3.14, "b": 3.14, "gamma": 90.0}}}, "values": {"mean_surface_energy_J_per_m2": 2.14, "work_function_eV": [3.72, 3.44], "mean_tensile_surface_stress_averaged_over_directions_N_per_m": 1.7, "outer_atoms_move_out_from_slab_middle_A": [{"Cu": -0.15}, {"Ti": -0.05}]}, "ground_state": {"method": "r²SCAN", "program": "dft", "energy_above_hull_meV_per_atom": 0, "magnetic_order": "none"}, "run_times": {"this_property": ["The learned potential PET-OMat, first guess at the structure, which DFT may not use (6 atoms): 12 s on 4 vCPUs (AMD EPYC).", "The learned potential PET-OMat, screening and relaxations of candidate slabs, 3 runs (at most 112 atoms): from 33 s (1 face) to 3.0 min (13 faces) on 16 vCPUs (AMD EPYC), summing to 4.1 min.", "r²SCAN relaxation in a fixed cell (12 atoms, 144 k-points, cell with vacuum, 4 steps): 41 s on 4 vCPUs (Intel Xeon 6975P-C).", "r²SCAN relaxation in a fixed cell, 3 runs (cell with vacuum): from 52 s (30 atoms, 60 k-points, 6 steps) to 2.6 min (60 atoms, 36 k-points, 7 steps) on 16 vCPUs, summing to 4.4 min.", "r²SCAN single point, 4 runs: from 15 s (6 atoms, 2,592 k-points) to 74 s (6 atoms, 2,376 k-points) on 4 vCPUs, summing to 2.7 min.", "r²SCAN single point, 4 runs: from 27 s (12 atoms, 1,512 k-points) to 2.4 min (60 atoms, 72 k-points, cell with vacuum) on 16 vCPUs (AMD EPYC), summing to 4.2 min.", "Together these used 3.6 vCPU-hours.", "These runs were for 4 cuts of its faces together."]}}